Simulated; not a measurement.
{"formula": "Ti2CrPt2CuAl2", "space_group": "P-4m2", "property": "magnetic ordering temperature, exchange couplings and magnons", "method": {"name": "r²SCAN linear response, with a classical Monte Carlo", "program": "The DFT code and UppASD 6.0.2"}, "notes": ["The spins are turned slightly, with all the electrons free to relax, and the energy is mapped on E = −Σ J e·e over pairs of unit vectors, so a positive J favours parallel spins.", "The Curie–Weiss temperature is much rougher than an ordering temperature, and can have the wrong sign where couplings compete.", "A coupling's neighbours are the number of such pairs that an atom of its first site has, on average.", "The values leave out spin–orbit coupling.", "The remaining notes are on the crystal's structure and ground state.", "r²SCAN puts the magnetic metals Cr, Fe and Co too low in energy beside many of their compounds, so one that has been made can seem unstable, most of all where that element is among its competing phases."], "caution": "Some of these results are doubtful; see the notes after them.", "structure": {"cell": {"a": 4.284, "c": 6.147}, "sites": [["Ti", "2g", 0, 0.5, 0.2437], ["Cr", "1a", 0, 0, 0], ["Pt", "1b", 0.5, 0.5, 0], ["Pt", "1d", 0, 0, 0.5], ["Cu", "1c", 0.5, 0.5, 0.5], ["Al", "2g", 0, 0.5, 0.75]], "relaxed_in": "r²SCAN", "starting_structure": "a calculated one from the Open Quantum Materials Database"}, "values": {"neel_temperature_K": 47, "mean_field_temperature_K": 54, "curie_weiss_temperature_K": -8.1, "model_keeps_the_order": true, "magnon_bandwidth_meV": 82, "mean_spins_by_hirshfeld_partitioning_μB": {"Cr": 0.5}, "chief_couplings": [{"pair": "Cr–Cr", "distance_Å": 4.28, "neighbours": 4, "spins": "parallel", "J_meV": 1.05}, {"pair": "Cr–Cr", "distance_Å": 6.06, "neighbours": 4, "spins": "parallel", "J_meV": 0.3}, {"pair": "Cr–Cr", "distance_Å": 6.15, "neighbours": 2, "spins": "opposed", "J_meV": -1.45}, {"pair": "Cr–Cr", "distance_Å": 7.49, "neighbours": 8, "spins": "opposed", "J_meV": -0.38}, {"pair": "Cr–Cr", "distance_Å": 8.57, "neighbours": 4, "spins": "parallel", "J_meV": -0.38}, {"pair": "Cr–Cr", "distance_Å": 10.54, "neighbours": 8, "spins": "opposed", "J_meV": -0.24}, {"pair": "Cr–Cr", "distance_Å": 12.29, "neighbours": 2, "spins": "parallel", "J_meV": 0.24}]}, "ground_state": {"method": "r²SCAN", "program": "dft", "energy_above_hull_meV_per_atom": 52, "magnetic_order": "antiferromagnetic"}, "notes_on_the_results": {"notes": ["The state that began with all its spins parallel has moments of quite other sizes, and lies 204 meV per spin above this order in r²SCAN, which is far more than in the model. So its spins don't follow the model, and none of these values can be relied on.", "In this calculation it is a metal. The moment on Ti (0.12 μB) counts as induced, and not as a spin. Induced moments are by Hirshfeld's partitioning. The spins of Cr are given the atoms' own moments, by Hirshfeld's partitioning, since the DFT code's figure for the moment that turns with each is much smaller, or of the other sign. The magnons depend on that choice, and are rough.", "All of one atom's couplings add up to: Cr +14.1 meV. In such a sum each counts as positive where it favours this order. The model fades them out between 12 and 24 Å, and each sum is of the faded ones, though the chief couplings are given whole. In the model, parallel spins lie 8.1 meV per spin above this order, with the structure held.", "In the model this order is stable against every small turn, so no spiral, canting or other order lies lower.", "Moments this small change their size as they turn, which the model leaves out, so the temperatures may be wrong by a factor of two or more.", "The magnons are from linear spin-wave theory without anisotropy, and long waves travel at 40 km/s in the fastest direction and 22 in the slowest. But the long waves depend too much on distant couplings for that to be given as a value. The higher magnons would be broadened by the electrons' spin flips. The model holds these small moments at a fixed size, so its magnons may be far off.", "The response is on a k-mesh of 432 points, with a smearing of 0.1 eV.", "A metal's distant couplings converge slowly. In our test on 142 metals of up to 16 atoms, by the force theorem, a k-mesh 1.5 times as fine, with the couplings faded out by 36 Å, changed the mean-field temperature by a median 1%. It changed those stiffnesses and magnon speeds that we would give as values by a median 3%, and one in ten by over 14%, and it reversed the order's stability against small turns in 9 of the metals.", "The remaining notes are on the crystal's structure and ground state.", "Only some starts reach its moments, and DFT often gives such a metal moments that the real one lacks, so this one's may not be real."]}, "run_times": {"this_property": ["r²SCAN single point (16 atoms, 100 k-points, spin-polarised, light settings): 28 s on 4 vCPUs (AMD EPYC).", "r²SCAN single point with exchange couplings (16 atoms, 432 k-points, spin-polarised): 21 min on 16 vCPUs (Intel Xeon).", "UppASD, classical Heisenberg Monte Carlo temperature scan with the model's ground state and spin waves (2 spins and 502 couplings per cell, supercells of some thousands of spins): 4.4 min on 2 vCPUs (AMD EPYC).", "Together these used 5.8 vCPU-hours."]}}